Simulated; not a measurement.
{"formula": "YBO3", "space_group": "R-3c", "property": "relaxed structure and formation energy", "method": {"name": "r²SCAN", "program": "dft", "known_error": "On oxides and halides in our tests, it missed measured formation enthalpies by 0.07 eV per atom and volumes by 1% on average. Its competing phases and elements may have used any of our builds. Put on one zero, their energies agreed within 0.13 meV per atom in nine of ten, but about one magnetic run in fifty ended in another state."}, "notes": ["A learned potential took the relaxation's first steps, and DFT finished it. No distortion of lower symmetry was looked for, except any that an order of spins or orbitals brings, so the crystal may be unstable against one.", "The hull is built from a list of measured and predicted phases of these elements, in the same method. Most of those were relaxed by a learned potential and then loosely by DFT, which in a few left the potential's cell as it was.", "In our tests the cohesive energies of 22 transition metals missed by 0.4 eV per atom on average, and a compound carries its elements' errors in proportion.", "The formation energy is relative to hcp Y (ferromagnetic in r²SCAN, unlike the real metal; the moments lower that metal by about 40 meV per Y atom), α-rhombohedral B and O₂ molecules.", "The gap in r²SCAN is typically 20 to 30% too narrow, by our tests."], "structure": {"cell": {"a": 4.975, "c": 16.631}, "sites": [["Y", "6b", 0, 0, 0], ["B", "6a", 0, 0, 0.25], ["O", "18e", 0.277, 0, 0.25]], "relaxed_in": "r²SCAN", "before_relaxation": {"source": "a calculated one from the Alexandria database", "space_group": "R-3c", "cell": {"a": 5.018, "c": 16.813}, "sites": [["Y", "6b", 0, 0, 0], ["B", "6a", 0, 0, 0.25], ["O", "18e", 0.2767, 0, 0.25]]}}, "values": {"formation_energy_eV_per_atom": -3.345, "energy_above_hull_meV_per_atom": 32, "cohesive_energy_eV_per_atom": 7.11, "band_gap_eV": 5.8, "gap_is_direct": true, "least_direct_gap_eV": 5.8, "density_g_per_cm3": 4.13, "volume_Å3_per_atom": 11.88, "magnetic_order": "none", "dimensions_of_bonding": 3, "is_polar": false, "nearest_neighbours_Å": {"B–O": 1.38, "Y–O": 2.28}, "neighbours": {"Y": "6 O at 2.28 Å [YO₆ octahedron, angles 87 to 93°]", "B": "3 O at 1.38 Å", "O": "1 B at 1.38 Å and 2 Y at 2.28 Å"}, "shortest_distances_of_other_pairs_Å": {"Y–Y": 3.99}, "lowest_mixture_of_other_formulas": [{"formula": "Y2B4O9", "space_group": "P-1", "share_of_atoms": 0.75, "formation_energy_eV_per_atom": -3.103, "structure_is_by_analogy": true}, {"formula": "Y2O3", "space_group": "Ia-3", "share_of_atoms": 0.25, "formation_energy_eV_per_atom": -3.871, "structure_is_from": "the Materials Project"}], "energy_above_that_mixture_meV_per_atom": -50}, "measured": ["Measured on YBO3 (Cmcm): volume 10.89 Å³/atom (diffraction)."], "notes_on_the_results": {"notes": ["Through its 6 O, Y shares corners with 6 Y (Y–O–Y 122°) and 6 B. Through its 3 O, B shares corners with 6 Y.", "The crystal lies 32 meV per atom above another structure of this formula, one from the Materials Project in space group Cmcm. That structure has a formation energy of −3.377 eV per atom and 10.9 Å³ per atom, and is listed with 30 atoms in its primitive cell. On its own mesh of k-points, that structure's gap is 5.9 eV in r²SCAN.", "The relaxed crystal is itself among the listed phases, one built by analogy with a form of LuBO₃.", "No moments survive from a start with parallel spins.", "The band gap is direct, at the zone-boundary point k = (0, 0.5, 1). Here k is in the reciprocal axes of the conventional cell."]}, "run_times": {"relaxation_and_ground_state": ["The learned potential PET-MAD, first guess at the structure, which DFT may not use (10 atoms): 8 s on 4 vCPUs (Intel Xeon).", "r²SCAN single point, 2 runs (10 atoms): 5 s (108 k-points, spin-polarised) and 9 s (320 k-points) on 4 vCPUs (AMD EPYC).", "r²SCAN relaxation (10 atoms, 108 k-points, 5 steps): 8 s on 4 vCPUs (AMD EPYC).", "r²SCAN single point with band energies, 3 runs (10 atoms, 108 k-points): from 7 s (bands at 19 k-points) to 10 s (bands at 90 k-points) on 4 vCPUs (AMD EPYC), summing to 24 s.", "Together these used 3.6 vCPU-minutes."]}}